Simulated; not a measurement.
{"formula": "Ag2WO4", "space_group": "Fd-3m", "property": "the band gap as a Kohn–Sham gap plus an explicit derivative discontinuity", "method": {"name": "the GLLB-SC potential, starting from the crystal as relaxed in r²SCAN", "program": "GPAW 26.7.0", "run_in": "GLLB-SC", "in_general": "Kuisma and colleagues' potential (2010) models exact exchange, and jumps when an electron is added. It runs self-consistently on the ground state's structure, in any antiferromagnetic order, without spin–orbit coupling. Against measured gaps (Tran and Blaha's list, 2017), at measured cells, ours err by 0.35 eV without bias for 29 common s–p semiconductors. They average 0.8 eV too high for 19 wide-gap insulators, and 0.9 too low for four copper(I) compounds. GPAW gives the levels and the discontinuity, and our own scripts find the band edges. Any check in JDFTx uses pseudopotentials from an atomic solver of our own, since it can't read GPAW's files."}, "structure": {"origin_choice": 2, "cell": {"a": 9.345}, "sites": [["Ag", "16c", 0, 0, 0], ["W", "8b", 0.375, 0.375, 0.375], ["O", "32e", 0.2646, 0.2646, 0.2646]], "relaxed_in": "r²SCAN", "starting_structure": "a calculated one from the Open Quantum Materials Database"}, "values": {"band_gap_in_GLLB-SC_in_eV": 3.63, "excess_of_the_least_direct_gap_over_the_band_gap_in_GLLB-SC_in_eV": 0}, "notes_on_the_results": {"notes": ["Band gap in GLLB-SC, by GPAW, on the structure that r²SCAN gave: 3.63 eV, direct, at Γ.", "The Kohn–Sham levels lie 2.46 eV apart, and the derivative discontinuity raises the empty ones by 1.17 eV.", "Band gap in r²SCAN itself, by our DFT code in the ground state: 2.11 eV, direct, at Γ."]}, "run_times": {"this_calculation": ["GPAW, GLLB-SC ground state and band-edge search (14 atoms, 4×4×4 k-mesh): 3.6 min on 16 vCPUs (AMD EPYC)."]}}